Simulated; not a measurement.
{"formula": "GdCl3", "space_group": "P6_3/m", "property": "band gap", "method": {"name": "HSE06, without phonons or spin–orbit coupling", "program": "dft", "known_error": "In our tests on ten ionic halides to which it gave 4 to 6 eV, HSE06 was 1.1 to 2.6 eV narrower than the measured band gap."}, "notes": ["The least direct gap is taken within one spin.", "HSE06 with spin–orbit coupling isn't set up here for magnets.", "The remaining notes are on the crystal's structure and ground state.", "r²SCAN can choose the wrong magnetic order, or give one to a crystal that really has none."], "caution": "The crystal's structure or ground state is in some doubt; see the notes after the results.", "structure": {"cell": {"a": 7.447, "c": 4.09}, "sites": [["Gd", "2c", "1/3", "2/3", 0.25], ["Cl", "6h", 0.392, 0.0893, 0.25]], "relaxed_in": "r²SCAN", "starting_structure": "a measured one from the Crystallography Open Database"}, "values": {"band_gap_eV": 5.28, "gap_type": "indirect, but nearly direct", "valence_top_at": "M", "conduction_bottom_at": "Γ", "least_direct_gap_eV": 5.3, "least_direct_gap_at": "Γ", "band_gap_with_spin_orbit_eV": null}, "ground_state": {"method": "r²SCAN", "program": "dft", "energy_above_hull_meV_per_atom": 0, "band_gap_eV": 3.4, "magnetic_order": "ferromagnetic", "kind_of_order_is_decided_in_this_method": false}, "notes_on_the_results": {"notes": ["Both edges belong to the majority spin.", "The remaining notes are on the crystal's structure and ground state.", "The magnetic order is undecided, since the lowest states are too close to rank with confidence.", "The gap depends on the order: in r²SCAN and on the same k-points, another state, with opposed spins and no net moment, has a gap that is 0.06 eV wider."]}, "run_times": {"this_property": ["HSE06 single point with band energies (8 atoms, 45 k-points, bands at 4 k-points, spin-polarised): 25 s on 16 vCPUs (AMD EPYC)."]}}